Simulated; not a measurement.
{"formula": "C8H18N10S2", "space_group": "P-1", "property": "electric field gradients and quadrupole couplings", "method": {"name": "r²SCAN+rVV10", "program": "dft", "known_error": "In our tests on 74 crystals, 83 quadrupole couplings of various elements lay typically 10% from the measured ones, and within 25% four times in five, though small ones can be far off."}, "notes": ["The gradients are for atoms at rest. Vzz is the tensor's principal value of largest size. A coupling is the size of eQVzz/h, for the isotope's tabulated quadrupole moment Q (Stone, IAEA, INDC(NDS)-0833, 2021). A site's number counts its element's sites in the structure's order.", "Our tests had no ²H, and no ¹⁴N in a molecule. Where water or a CH₃, NH₃ or NH₄ group turns, a measured coupling is an average, and can be far smaller.", "The remaining notes are on the crystal's structure and ground state.", "In a crystal of molecules, the gap in r²SCAN+rVV10 was typically 35 to 45% narrower than by G₀W₀ in our tests."], "caution": "Some of these results are doubtful; see the notes after them.", "values": {"sites": {"C1": {"Vzz_1e21_V_per_m2": 3.41, "asymmetry": 0.07}, "C2": {"Vzz_1e21_V_per_m2": 3.19, "asymmetry": 0.1}, "C3": {"Vzz_1e21_V_per_m2": 3.58, "asymmetry": 0.06}, "C4": {"Vzz_1e21_V_per_m2": 0.59, "asymmetry": 0.96}, "H1": {"Vzz_1e21_V_per_m2": 2.68, "asymmetry": 0.06, "isotope": "2H", "quadrupole_coupling_size_MHz": 0.185, "highest_NQR_line_MHz": 0.141}, "H2": {"Vzz_1e21_V_per_m2": 2.74, "asymmetry": 0.04, "isotope": "2H", "quadrupole_coupling_size_MHz": 0.19, "highest_NQR_line_MHz": 0.144}, "H3": {"Vzz_1e21_V_per_m2": 2.72, "asymmetry": 0.07, "isotope": "2H", "quadrupole_coupling_size_MHz": 0.188, "highest_NQR_line_MHz": 0.144}, "H4": {"Vzz_1e21_V_per_m2": 2.64, "asymmetry": 0.05, "isotope": "2H", "quadrupole_coupling_size_MHz": 0.182, "highest_NQR_line_MHz": 0.139}, "H5": {"Vzz_1e21_V_per_m2": 2.81, "asymmetry": 0.03, "isotope": "2H", "quadrupole_coupling_size_MHz": 0.194, "highest_NQR_line_MHz": 0.147}, "H6": {"Vzz_1e21_V_per_m2": 2.67, "asymmetry": 0.07, "isotope": "2H", "quadrupole_coupling_size_MHz": 0.184, "highest_NQR_line_MHz": 0.141}, "H7": {"Vzz_1e21_V_per_m2": 2.66, "asymmetry": 0.04, "isotope": "2H", "quadrupole_coupling_size_MHz": 0.184, "highest_NQR_line_MHz": 0.14}, "H8": {"Vzz_1e21_V_per_m2": 2.74, "asymmetry": 0.03, "isotope": "2H", "quadrupole_coupling_size_MHz": 0.189, "highest_NQR_line_MHz": 0.144}, "H9": {"Vzz_1e21_V_per_m2": 2.64, "asymmetry": 0.06, "isotope": "2H", "quadrupole_coupling_size_MHz": 0.183, "highest_NQR_line_MHz": 0.14}, "N1": {"Vzz_1e21_V_per_m2": -10.8, "asymmetry": 0.23, "Vzz_axis": "at 59° to its shortest bond (to N)", "isotope": "14N", "quadrupole_coupling_size_MHz": 5.35, "highest_NQR_line_MHz": 4.33}, "N2": {"Vzz_1e21_V_per_m2": -8.34, "asymmetry": 0.2, "Vzz_axis": "at 63° to its shortest bond (to N)", "isotope": "14N", "quadrupole_coupling_size_MHz": 4.12, "highest_NQR_line_MHz": 3.3}, "N3": {"Vzz_1e21_V_per_m2": -8.83, "asymmetry": 0.46, "Vzz_axis": "at 55° to its shortest bond (to N)", "isotope": "14N", "quadrupole_coupling_size_MHz": 4.36, "highest_NQR_line_MHz": 3.77}, "N4": {"Vzz_1e21_V_per_m2": -8.66, "asymmetry": 0.26, "Vzz_axis": "at 63° to its shortest bond (to N)", "isotope": "14N", "quadrupole_coupling_size_MHz": 4.28, "highest_NQR_line_MHz": 3.49}, "N5": {"Vzz_1e21_V_per_m2": -8.57, "asymmetry": 0.52, "Vzz_axis": "at 55° to its shortest bond (to N)", "isotope": "14N", "quadrupole_coupling_size_MHz": 4.23, "highest_NQR_line_MHz": 3.72}, "S": {"Vzz_1e21_V_per_m2": -18.5, "asymmetry": 0.05, "isotope": "33S", "quadrupole_coupling_size_MHz": 31.0, "highest_NQR_line_MHz": 15.5}}}, "structure": {"cell": {"a": 5.739, "b": 7.484, "c": 8.993, "alpha": 113.49, "beta": 97.4, "gamma": 99.4}, "sites": [["C", "2i", 0.1391, 0.0758, 0.3218], ["C", "2i", 0.2285, 0.7739, 0.5382], ["C", "2i", 0.2376, 0.8841, 0.8728], ["C", "2i", 0.2761, 0.5253, 0.1219], ["H", "2i", 0.0193, 0.9272, 0.2745], ["H", "2i", 0.1104, 0.7202, 0.4165], ["H", "2i", 0.1347, 0.8692, 0.9626], ["H", "2i", 0.2382, 0.1254, 0.4485], ["H", "2i", 0.2627, 0.0812, 0.2409], ["H", "2i", 0.3013, 0.039, 0.8926], ["H", "2i", 0.3228, 0.9307, 0.585], ["H", "2i", 0.352, 0.6766, 0.5336], ["H", "2i", 0.3845, 0.8088, 0.8734], ["N", "2i", 0.05, 0.4395, 0.0174], ["N", "2i", 0.3856, 0.4149, 0.1821], ["N", "2i", 0.391, 0.2842, 0.7252], ["N", "2i", 0.4122, 0.713, 0.1784], ["N", "2i", 0.4072, 0.4625, 0.7216], ["S", "2i", 0.0381, 0.7477, 0.6741]], "relaxed_in": "r²SCAN+rVV10", "starting_structure": "a measured one from the Crystallography Open Database"}, "ground_state": {"method": "r²SCAN+rVV10", "program": "dft", "energy_above_hull_meV_per_atom": 305, "magnetic_order": "none"}, "notes_on_the_results": {"notes": ["By Löwdin's projections, N1's p orbital along the axis of Vzz holds 1.56 electrons, and the two across it 1.06 each on average; N3's p orbital along the axis of Vzz holds 1.48 electrons, and the two across it 1.08 each on average; N4's p orbital along the axis of Vzz holds 1.55 electrons, and the two across it 1.12 each on average. These counts move charge from anions to cations, so they compare only between sites with like neighbours, and to about 0.03 electron. In our tests such counts followed large changes of a gradient, but not always those of about 10%.", "Where the asymmetry is near 1, Vzz's sign and axis say little."]}, "run_times": {"this_property": ["r²SCAN+rVV10 single point with electric field gradients (38 atoms, 140 k-points): 13 s on 16 vCPUs (AMD EPYC).", "r²SCAN+rVV10 single point (38 atoms, 140 k-points): 20 s on 16 vCPUs (AMD EPYC).", "Together these used 8.8 vCPU-minutes."]}}